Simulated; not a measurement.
{"subject": "Diffusion of one Zr adatom on TiN(111), with a full layer of NH in the places of the next N", "series": ["Adatoms on TiN(111), with a full layer of NH in the places of the next N, in which the adatom changes"], "substrate": "The cell has Ti₄₈H₁₂N₄₈O₁₂ and one adatom, in 10.35 × 10.35 Å at 120°, and is 25.9 Å high. The slab was cut from the bulk crystal, with 7 atomic layers, of which 4 are Ti. The lowest 3 are held at the bulk's places. A held layer of O covers its back. Its lattice constants are r²SCAN+rVV10's. The full, ordered layer is an idealised ending. The clean slab was relaxed in each semilocal method, also from one random shake, which found nothing lower by over 0.02 eV.", "method": {"r²SCAN+rVV10": "Plane-wave PAW in the DFT code, with a cutoff of 570 eV (the middle of a smooth one), 3 × 3 k-points centred on Γ, Gaussian smearing of 0.15 eV extrapolated to zero, and a dipole correction. Spin is collinear, with a free moment. Each site and saddle is converged to 0.03 eV/Å on DFT's own forces, and each saddle's DFT curvature along its path is negative or nearly zero, unless a doubt says otherwise. Forces had an SCF tolerance of 1e-6 eV an atom, which is looser than the default. Each energy had the default, and the program's search for lower electronic states.", "rev-vdW-DF2": "Converged in the same way in the same cell, with a cutoff of 510 eV. Its points began at r²SCAN+rVV10's, and it had no search of its own for other sites or paths.", "RPBE": "Converged in the same way in the same cell, with a cutoff of 510 eV. Its points began at r²SCAN+rVV10's, and it had no search of its own for other sites or paths.", "search": "The learned potential PET-MAD-S v1.6.0, corrected to this case's 41 r²SCAN+rVV10 points, proposed the structures. From 6 unlike places it found 4 sites and traced 10 paths between sites. Exchange with the surface's atoms isn't covered. Every energy here is DFT's, but which sites a saddle joins, and the stability of each point in other directions, rest on that corrected potential. Two uncorrected potentials also relaxed starts on and between the surface's caps, and gave no new low site.", "left_out": "The energies have no zero-point or thermal part, and no spin–orbit coupling. The cell is neutral, and the surface has no defects but those named."}, "known_errors": ["Against 87 measured barriers on flat faces, mostly of metals, r²SCAN+rVV10's median error is 26% (0.08 eV), more often too high than too low, which misses our mark of 20%. Between cases that share an adatom or a substrate and differ by over 0.1 eV, it has the right order in 169 of 186 pairs, with a mean error of 47% of the mean difference. The measurements have errors too, and those of different laboratories sometimes differ severalfold. Only 9 of them aren't on metals (Ge(001), Si(001), TiO2(110), graphene), and there the median error is 31% (0.09 eV), or 26% in PBEsol.", "Against 26 measured adsorption energies of metal atoms, nearly all on metals, r²SCAN+rVV10's median error is 26% (0.53 eV; always guessing the measured median gives 15%), and it binds too strongly in 21. That misses our mark of 10%.", "A harder search from other starts, begun on another potential, was made for 19 random cases of this sort (4 slower ones, on the less symmetric faces above all, had not ended, and may do worse). It changed 1 of 18 barriers by over 0.03 eV (+0.12 eV), and 3 more had a value in only one of the searches. Rearranged structures are only met by chance, and it met one over 0.1 eV below the usual search's lowest in 4 of those cases. In one its lowest site was 0.1 eV (3%) lower.", "Thicker or wider slabs of this sort weren't tried with an adatom."], "meanings": "An adsorption energy is from the clean slab and the free atom, and is negative where the atom binds. A barrier for hopping is the highest saddle on the lowest route that was found from the adatom's lowest site to a copy of it, less that site's energy. A structure counts as rearranged, and not as a site, if an atom of the slab has left its place, or if the adatom lies over 2 Å below where it would touch the slab from above (by covalent radii). Hydrogen isn't counted in that height, and at a site the hydrogens may have turned, and one may have left its atom, by up to 4.2 Å.", "doubts": ["Some of these results are doubtful; see the notes after them."], "energies_eV": {"barrier for hopping, in the easiest direction": {"r²SCAN+rVV10": 1.344, "rev-vdW-DF2": 1.309, "RPBE": 1.28}, "adsorption energy": {"r²SCAN+rVV10": -6.703, "rev-vdW-DF2": -7.219, "RPBE": -6.386}, "adsorption energy in the rearranged structure": {"r²SCAN+rVV10": -6.727}}, "agreement_between_methods": ["The barrier for hopping spans 0.064 eV among these 3 methods, or 5% of their mean size.", "The adsorption energy spans 0.833 eV among these 3 methods, or 12% of their mean size.", "They agree on the sign of each energy that more than one of them gives."], "rates_per_second": {"about": "At 25, 100, 250 and 400 °C, for crossing one copy of that saddle from the site that its barrier counts from, by transition-state theory with no tunnelling or recrossing. Every method takes r²SCAN+rVV10's prefactors, which treat the adatom alone, on a held slab, as a quantum harmonic oscillator. The prefactors haven't been checked against measurements, and an error of 0.1 eV in a barrier changes a rate 49-fold at 25 °C and 5.6-fold at 400 °C.", "hopping, in the easiest direction": {"prefactor": "7.2e12, 7.1e12, 6.9e12, 6.9e12 (from vibrations of 7.1, 7.6 and 9.7 THz at the site, and 7.9 and 9.7 THz across the saddle)", "r²SCAN+rVV10": "1.4e-10, 5.0e-6, 7.8e-1, 6.0e2", "rev-vdW-DF2": "5.4e-10, 1.5e-5, 1.7e0, 1.1e3", "RPBE": "1.7e-9, 3.6e-5, 3.2e0, 1.8e3", "fastest_over_slowest": "12, 7.3, 4.1, 3"}}, "routes_in_r²SCAN+rVV10": {"barrier for hopping, in the easiest direction": "Routes of this height span the whole plane. On the corrected potential one of them has 3 moves, of 1.5, 1.5 and 0.3 Å, and advances by (0.0, 3.0) Å."}, "sites_and_saddles_in_r²SCAN+rVV10": {"lowest site": {"nearest_neighbours_A": "1 H at 1.95, 1 N at 1.96, 1 N at 2.08, 1 N at 2.09, 2 H at 2.56, 2 Ti at 2.96, 1 Ti at 3.09", "height_over_the_clean_slab's_outermost_atom_A": 0.27, "most_displaced_atom_of_the_slab": "H, by 2.60 Å, with its neighbours 1 Zr at 1.95 Å", "adatom's_Bader_charge_e": 2.17, "adatom's_Hirshfeld_moment_muB": 0.0, "change_in_the_work_function_eV": 0.72, "atoms_around_the_adatom_A": "Zr 0.00 0.00 0.00; H 0.08 -0.16 1.94; N 0.77 -1.33 -1.21; N -1.76 0.12 -1.11; N 0.77 1.59 -1.11; H -2.52 0.15 -0.42; H 1.14 2.26 -0.42; Ti -0.97 -1.41 -2.42; Ti 1.71 0.13 -2.42; Ti -0.97 1.69 -2.40; H -1.82 -2.88 -0.26; H 3.40 0.14 -0.26; N -0.09 0.16 -3.58; N -1.82 -2.86 -1.28; N 3.39 0.15 -1.28; H -1.83 3.16 -0.25; N -1.81 3.14 -1.27; Ti 1.62 -2.80 -2.31"}, "saddle of the hop": {"energy_over_the_lowest_site_eV": 1.344, "nearest_neighbours_A": "1 N at 1.92, 1 H at 1.95, 1 N at 2.07, 1 N at 2.49, 1 H at 2.54, 1 H at 2.65, 1 Ti at 2.66", "height_over_the_clean_slab's_outermost_atom_A": 0.31, "most_displaced_atom_of_the_slab": "H, by 2.59 Å, with its neighbours 1 Zr at 1.95 Å", "adatom's_Bader_charge_e": 2.12, "adatom's_Hirshfeld_moment_muB": 0.0, "change_in_the_work_function_eV": 0.47, "adatom's_rough_share_of_the_motion_along_the_path": 0.66, "atoms_around_the_adatom_A": "Zr 0.00 0.00 0.00; N -1.08 -0.90 -1.30; H -0.65 0.69 1.70; N 1.59 0.61 -1.18; N -0.97 1.97 -1.19; H 2.19 1.16 -0.56; H -1.17 2.36 -0.27; Ti -0.18 0.65 -2.57; N 1.52 -2.32 -1.23; H 1.74 -2.63 -0.29; Ti -0.18 -2.39 -2.36; Ti 2.45 -0.91 -2.38; H -3.58 0.58 -0.31; Ti -2.75 -0.90 -2.40; N 0.71 -0.88 -3.62; N -3.62 0.59 -1.32; H 1.58 3.59 -0.31; H -1.04 -3.91 -0.30; Ti 2.46 2.13 -2.46; N 1.58 3.58 -1.32; N -1.90 0.60 -3.65; Ti -2.75 2.09 -2.38"}, "other site 1": {"energy_over_the_lowest_site_eV": 1.027, "nearest_neighbours_A": "1 N at 1.95, 1 H at 1.95, 2 N at 2.13, 1 H at 2.61, 1 H at 2.62, 1 Ti at 2.66", "height_over_the_clean_slab's_outermost_atom_A": 0.36, "most_displaced_atom_of_the_slab": "H, by 2.59 Å, with its neighbours 1 Zr at 1.95 Å", "adatom's_Bader_charge_e": 2.2, "adatom's_Hirshfeld_moment_muB": 0.0, "change_in_the_work_function_eV": 0.76, "atoms_around_the_adatom_A": "Zr 0.00 0.00 0.00; N -0.72 1.25 -1.30; H -0.12 0.23 1.94; N 1.79 -0.15 -1.16; N -0.77 -1.62 -1.16; H 2.48 -0.63 -0.56; H -0.70 -2.46 -0.56; Ti 0.14 -0.24 -2.65; H 1.89 2.82 -0.34; H -3.39 -0.23 -0.34; N 1.85 2.79 -1.35; N -3.34 -0.21 -1.35; Ti 0.11 2.77 -2.41; Ti -2.46 1.29 -2.41; H 1.88 -3.26 -0.35; Ti 2.72 1.30 -2.42; Ti -2.49 -1.71 -2.42; N 1.84 -3.19 -1.36; N 0.99 1.27 -3.68; N -1.60 -0.22 -3.68; Ti 2.73 -1.75 -2.48; Ti 0.15 -3.24 -2.48"}, "rearranged structure": {"energy_over_the_lowest_site_eV": -0.024, "nearest_neighbours_A": "1 H at 1.94, 1 H at 1.96, 2 N at 2.04, 1 N at 2.40, 1 H at 2.42, 1 Ti at 2.93, 1 H at 3.00, 1 Ti at 3.13, 1 Ti at 3.14", "height_over_the_clean_slab's_outermost_atom_A": 0.37, "most_displaced_atom_of_the_slab": "H, by 2.99 Å, with its neighbours 1 H at 1.84, 1 Zr at 1.96 Å", "adatom's_Bader_charge_e": 2.25, "adatom's_Hirshfeld_moment_muB": 0.0, "change_in_the_work_function_eV": 1.7, "atoms_around_the_adatom_A": "Zr 0.00 0.00 0.00; H 1.49 0.00 1.24; H -1.52 0.01 1.24; N 0.51 1.45 -1.34; N 0.51 -1.45 -1.34; N -2.00 0.00 -1.33; H -2.39 0.00 -0.38; Ti 1.42 0.00 -2.57; H 2.98 0.00 -0.39; Ti -1.20 -1.52 -2.46; Ti -1.20 1.52 -2.47; N 3.11 0.00 -1.40; H -2.07 2.96 -0.37; H -2.07 -2.96 -0.37; N -0.36 0.00 -3.71; N -2.08 2.99 -1.38; N -2.08 -2.99 -1.38; Ti 1.35 2.93 -2.39; Ti 1.35 -2.93 -2.39"}}, "clean_surface": {"work_function_eV": {"r²SCAN+rVV10": 2.51, "rev-vdW-DF2": 2.86, "RPBE": 2.53}, "top_layer's_d_band_centre_from_the_Fermi_level_eV": {"r²SCAN+rVV10": {"Ti": 1.07}}}, "free_atom": {"moment_muB": {"r²SCAN+rVV10": 4.0, "rev-vdW-DF2": 2.0, "RPBE": 2.0}, "note": "Each is that method's lowest state, while the real atom has 2 unpaired electrons (by ASE's table)."}, "notes_on_the_results": {"doubts": ["The search met a structure in which the atom has gone beneath the surface, or displaced or reacted with its atoms, and which is 0.02 eV lower in r²SCAN+rVV10. So any barriers are those of a metastable adatom, and the barrier to that structure, which wasn't calculated, may be lower.", "At the lowest site one N–H bond has gone from 1.01 to 3.43 Å, with that H 1.95 Å from the adatom. So the adsorption energy includes a partial or whole reaction with the surface, and a hop may break and remake such bonds. Routes on which the atom carries that H away weren't counted, and may be far easier."]}, "run_times": ["r²SCAN+rVV10 relaxation of a clean slab (120 atoms): 717 s on 16 vCPUs (AMD EPYC).", "search for sites and paths on the learned potential PET-MAD-S v1.6.0 (121 atoms): 235 s on 8 vCPUs (Intel Xeon).", "r²SCAN+rVV10 single points that steer the search in the DFT code, 10 runs (121 atoms): 105 to 900 s each on 16 vCPUs (AMD EPYC, AMD EPYC 9755, Intel Xeon, Intel Xeon 6975P-C).", "search for sites and paths on the learned potential PET-MAD-S v1.6.0, corrected to the DFT points so far, 8 runs (121 atoms): 871 to 1,979 s each on 8 vCPUs (AMD EPYC, Intel Xeon).", "r²SCAN+rVV10 points that settle a minimum, and its search for lower states, in the DFT code, 3 runs (121 atoms): 654 to 856 s each on 16 vCPUs (AMD EPYC).", "r²SCAN+rVV10 points that settle a saddle, and its search for lower states, in the DFT code, 5 runs (121 atoms): 369 to 1,160 s each on 16 vCPUs (AMD EPYC, Intel Xeon).", "search for sites between the caps, on the learned potential PET-MAD-S v1.6.0 (121 atoms): 98 s on 16 vCPUs (AMD EPYC).", "search for sites between the caps, on the learned potential PET-OMAD-S v1.0.0 (121 atoms): 50 s on 16 vCPUs (Intel Xeon).", "r²SCAN+rVV10 single point of a clean slab, with the search for lower states, in the DFT code (120 atoms): 526 s on 16 vCPUs (AMD EPYC).", "r²SCAN+rVV10 states of a free atom in the DFT code (1 atoms): 752 s on 8 vCPUs (AMD EPYC).", "r²SCAN+rVV10 single points for the adatom's vibrations in the DFT code, 2 runs (121 atoms): 269 to 433 s each on 16 vCPUs (AMD EPYC, Intel Xeon).", "rev-vdW-DF2 relaxation of a clean slab, 2 runs (120 atoms): 29 to 290 s each on 16 vCPUs (AMD EPYC).", "rev-vdW-DF2 single point of a clean slab, with the search for lower states, in the DFT code (120 atoms): 359 s on 16 vCPUs (AMD EPYC).", "rev-vdW-DF2 states of a free atom in the DFT code (1 atoms): 83 s on 8 vCPUs (AMD EPYC).", "rev-vdW-DF2 points that settle a minimum, and its search for lower states, in the DFT code (121 atoms): 708 s on 16 vCPUs (Intel Xeon).", "rev-vdW-DF2 points that settle a saddle, and its search for lower states, in the DFT code (121 atoms): 749 s on 16 vCPUs (Intel Xeon).", "RPBE relaxation of a clean slab, 2 runs (120 atoms): 26 to 281 s each on 16 vCPUs (AMD EPYC).", "RPBE single point of a clean slab, with the search for lower states, in the DFT code (120 atoms): 257 s on 16 vCPUs (AMD EPYC).", "RPBE states of a free atom in the DFT code (1 atoms): 33 s on 8 vCPUs (AMD EPYC).", "RPBE points that settle a minimum, and its search for lower states, in the DFT code (121 atoms): 473 s on 16 vCPUs (Intel Xeon).", "RPBE points that settle a saddle, and its search for lower states, in the DFT code (121 atoms): 766 s on 16 vCPUs (Intel Xeon)."]}